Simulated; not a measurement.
{"formula": "BaCr(PO4)2", "space_group": "P-3", "property": "Bader charges", "method": {"name": "r²SCAN+U (U = 1 eV on Cr), with Bader's analysis of the density", "program": "our DFT code", "known_error": "In our tests on over 100 crystals, our DFT code's and VASP's mean charges of an element differed by 0.01 e in the median, and by about 0.3 e at most, in perchlorates, where our DFT code's match a calculation with all the electrons."}, "notes": ["Sites are numbered by element in the order of the structure's list, and are given only where an element's atoms differ by 0.05 e or more.", "A Bader charge is not an oxidation state: in a salt it's usually smaller, and in an alloy it also counts how the atoms share the space.", "Our own script averages the atoms' charges, and gives any maximum of the density on a bond between two like atoms of a non-metal or metalloid to those atoms.", "The remaining notes are on the crystal's structure and ground state.", "r²SCAN+U can choose the wrong magnetic order, or give one to a crystal that really has none."], "caution": "The crystal's structure or ground state is in some doubt; see the notes after the results.", "values": {"mean_charges_e": {"Ba": 1.71, "Cr": 2.2, "P": 3.88, "O": -1.46}, "charges_of_unlike_sites_e": {"O1": -1.55, "O2": -1.43}, "mean_basin_volumes_Å3": {"Ba": 24.1, "Cr": 6.7, "P": 2.8, "O": 14.7}}, "structure": {"cell": {"a": 4.84, "c": 7.595}, "sites": [["Ba", "1a", 0, 0, 0], ["Cr", "1b", 0, 0, 0.5], ["P", "2d", "1/3", "2/3", 0.2868], ["O", "2d", "1/3", "2/3", 0.087], ["O", "6g", 0.0607, 0.3406, 0.3506]], "relaxed_in": "r²SCAN+U (U = 1 eV on Cr)", "starting_structure": "a calculated one from the Alexandria database"}, "ground_state": {"method": "r²SCAN+U", "program": "our DFT code", "energy_above_hull_meV_per_atom": 16, "magnetic_order": "ferromagnetic", "kind_of_order_is_decided_in_this_method": false}, "notes_on_the_results": {"notes": ["The remaining notes are on the crystal's structure and ground state.", "Another structure of this formula, one from OQMD in space group C2/m, lies 9 meV per atom below the crystal.", "The magnetic order is undecided, since the lowest states are too close to rank with confidence.", "In our tests on oxides of tetravalent or pentavalent Cr, so narrow a gap in r²SCAN with a U was typically a quarter of HSE06's. So it may be several times too narrow, though the only one that we could set against measurement was too wide."]}, "run_times": {"this_property": ["Our DFT code, r²SCAN+U single point with Bader charges (12 atoms, 288 k-points, spin-polarised): 16 s on 16 vCPUs (AMD EPYC)."]}}